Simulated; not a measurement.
{"formula": "Ti2FePt2CuAl2", "space_group": "P-4m2", "property": "magnetic ground state among collinear orders", "method": {"name": "r²SCAN", "program": "dft", "known_error": "On metals of V to Ni other than oxides and halides in our tests, it told rightly whether a magnet has a net moment or is an antiferromagnet in 82 of 96, made strong magnets' net moments 14% too large on average, and gave moments to 13 of 22 that have no magnetic order. Its competing phases and elements may have used one too. Put on one zero, their energies agreed within 0.13 meV per atom in nine of ten, but about one magnetic run in fifty ended in another state."}, "notes": ["The moments are spins alone, and a site's is that within a sphere whose radius is about 0.4 of its atom's shortest bond.", "A label such as Pt2 counts that element's sites, in the structure's order.", "The values with spin–orbit coupling rest on a further run, with no atom moved and the spins started along c. All the others leave it out.", "Plain r²SCAN's moments in the antiferromagnetic metals that we tested were about right where the measured ones are large, but 1 to 2 μB too high where those are about 2 μB or less. Plain r²SCAN also gives moments, small or large, to many metals that have no magnetic order."], "caution": "Some of these results are doubtful; see the notes after them.", "structure": {"cell": {"a": 4.306, "c": 6.102}, "sites": [["Ti", "2g", 0, 0.5, 0.2451], ["Fe", "1a", 0, 0, 0], ["Pt", "1b", 0.5, 0.5, 0], ["Pt", "1d", 0, 0, 0.5], ["Cu", "1c", 0.5, 0.5, 0.5], ["Al", "2g", 0, 0.5, 0.7509]], "relaxed_in": "r²SCAN", "starting_structure": "a calculated one from the Open Quantum Materials Database"}, "values": {"magnetic_order": "antiferromagnetic", "kind_of_order_is_decided_in_this_method": true, "net_moment_μB_per_formula_unit": 0.0, "site_moments_μB": {"Fe": [2.2, -2.2], "Pt2": [0.05, -0.05]}, "with_spin_orbit": {"sizes_of_spin_moments_μB": {"Fe": 2.21}}, "without_it_on_the_same_k_points": {"sizes_of_spin_moments_μB": {"Fe": 2.2}}, "list_of_orders": [{"order": "the ground state's order (spins opposed in all of the Fe–Fe pairs at 4.30 Å and none at 6.12 Å)", "energy_meV_per_magnetic_atom": -52}, {"order": "spins opposed in all of the Fe–Fe pairs at 4.30 Å and all at 6.12 Å", "energy_meV_per_magnetic_atom": -6.6}, {"order": "parallel spins", "energy_meV_per_magnetic_atom": 0}, {"order": "spins opposed in half of the Fe–Fe pairs at 4.30 Å and none at 6.12 Å", "energy_meV_per_magnetic_atom": 41}]}, "ground_state": {"method": "r²SCAN", "program": "dft", "energy_above_hull_meV_per_atom": 0}, "notes_on_the_results": {"notes": ["By their coarse meshes of k-points, the list's energies can be several meV off.", "Spins are opposed in all of the Fe–Fe pairs at 4.31 Å and in none at 6.09 Å. The spins form alternating (110) layers, 3.0 Å apart.", "This is the lowest state found from 11 collinear starts. The list's distances and energies, per Fe, are from rougher runs with fewer k-points, on the structure relaxed from parallel spins. With the two compared states relaxed and with the full k-points, this state lies 53 meV per Fe below parallel spins. The list leaves out further states, from +49 up."]}}